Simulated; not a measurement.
{"series": "Crystals in I4/mmm with 1 Ca, 2 Rh and 2 X in the primitive cell: Hall coefficients", "what_changes": "the element X, and at times its site or the structure's type", "about": "These values are gathered from the members' own records, and the series may have further members that aren't given here. A pair of members is compared in the methods that have both. The methods disagree on it if two put it in opposite orders, each by more than any stated margin, and it's otherwise too close to tell if one is within that margin. Signs are counted likewise. A percentage is null where the mean size is within the margin. Agreement between methods doesn't show that they're right.", "quantities": [{"quantity": "the mean weak-field Hall coefficient at 295 K, for equal mean free paths, in 1e-10 m³/C", "methods_and_checks": ["Plane-wave PAW DFT, on perfect crystals at zero pressure, some of which may really be disordered, or stable only at another pressure or temperature. The main method is r²SCAN. Every method takes the main one's 0 K lattice. The transport is semiclassical, and the scattering isn't calculated: all states are assumed to have equal paths. The mean is a third of the Hall tensor's trace, and is negative for electrons. Our Hall coefficients missed their lab check, which was fixed beforehand for equal paths. In 15 nonmagnetic compounds at room temperature, two of them silicides and none an aluminide, the main method's differed from the measured ones by a median 59%, with one sign wrong, and 5 of 14 elements' signs were wrong too. For equal times the compounds' differed by 57%, with no sign wrong. With the phonons' own scattering they differed by 39%, with no sign wrong, in the 14 that gave a value. Most of the measurements are of films or were read off figures, and three doubtful ones were left out. Other studies of three of our worst misses, which we looked for only afterwards, differ from those used by up to tenfold and lie nearer to ours, so these figures may overstate our errors up to twofold."], "members": [{"member": "CaRh2Si2 (I4/mmm)", "note": "In HSE06 the program warned of a possible lower state, with a gap or unpaired spins, though true metals can get that warning too. None was searched for. The mean Hall coefficient's sign depends on the scattering: r²SCAN's for equal paths is the opposite of that for equal times, and so may be wrong. In r²SCAN its bands' parts of the mean Hall coefficient for equal paths nearly cancel, so unequal scattering could change even its sign.", "r²SCAN": -0.02, "PBEsol": -0.476, "LAK": 0.515, "HSE06": 0.51, "r²SCAN with spin–orbit coupling": -0.02}, {"member": "CaRh2P2 (I4/mmm)", "note": "In HSE06 the program warned of a possible lower state, with a gap or unpaired spins, though true metals can get that warning too. None was searched for. In r²SCAN its bands' parts of the mean Hall coefficient for equal paths nearly cancel, so unequal scattering could change even its sign. In r²SCAN its ρλ differs 2.2-fold between directions, so a polycrystal's Hall coefficient can lie far from this mean. In PBEsol and HSE06 the Hall tensor's terms change sharply with energy, which our row of energies may not resolve, so at 295 K it may be 10% off or more.", "r²SCAN": 1.45, "PBEsol": 1.37, "LAK": 1.76, "HSE06": 0.911, "r²SCAN with spin–orbit coupling": 0.779}, {"member": "CaRh2Ge2 (I4/mmm)", "note": "In HSE06 the program warned of a possible lower state, with a gap or unpaired spins, though true metals can get that warning too. None was searched for. The mean Hall coefficient's sign depends on the scattering: r²SCAN's for equal paths is the opposite of that for equal times, and so may be wrong. In r²SCAN its bands' parts of the mean Hall coefficient for equal paths nearly cancel, so unequal scattering could change even its sign.", "r²SCAN": -0.011, "PBEsol": -0.656, "LAK": 0.431, "HSE06": 0.513, "r²SCAN with spin–orbit coupling": -0.109}], "agreement": {"margin": 0.05, "all methods": {"on_each_member's_sign": {"agree": 1, "disagree": 2}, "on_each_pair's_order": {"agree": 2, "disagree": 0, "too_close_to_tell": 1}}, "PBEsol against r²SCAN": {"on_each_member's_sign": {"agree": 1, "disagree": 0, "too_close_to_tell": 2}, "on_each_pair's_order": {"agree": 2, "disagree": 0, "too_close_to_tell": 1}, "mean_difference": -0.394, "mean_absolute_difference_as_percent_of_the_mean_size": 79.7, "mean_absolute_difference_in_changes_between_members_as_percent_of_their_mean_size": 38.4}, "LAK against r²SCAN": {"on_each_member's_sign": {"agree": 1, "disagree": 0, "too_close_to_tell": 2}, "on_each_pair's_order": {"agree": 2, "disagree": 0, "too_close_to_tell": 1}, "mean_difference": 0.429, "mean_absolute_difference_as_percent_of_the_mean_size": 86.9, "mean_absolute_difference_in_changes_between_members_as_percent_of_their_mean_size": 15.3}, "HSE06 against r²SCAN": {"on_each_member's_sign": {"agree": 1, "disagree": 0, "too_close_to_tell": 2}, "on_each_pair's_order": {"agree": 2, "disagree": 0, "too_close_to_tell": 1}, "mean_difference": 0.172, "mean_absolute_difference_as_percent_of_the_mean_size": 107.6, "mean_absolute_difference_in_changes_between_members_as_percent_of_their_mean_size": 72.7}, "r²SCAN with spin–orbit coupling against r²SCAN": {"on_each_member's_sign": {"agree": 1, "disagree": 0, "too_close_to_tell": 2}, "on_each_pair's_order": {"agree": 2, "disagree": 0, "too_close_to_tell": 1}, "mean_difference": -0.256, "mean_absolute_difference_as_percent_of_the_mean_size": 51.9, "mean_absolute_difference_in_changes_between_members_as_percent_of_their_mean_size": 45.6}}}, {"quantity": "the mean weak-field Hall coefficient at 295 K, for equal relaxation times, in 1e-10 m³/C", "methods_and_checks": ["Plane-wave PAW DFT, on perfect crystals at zero pressure, some of which may really be disordered, or stable only at another pressure or temperature. The main method is r²SCAN. Every method takes the main one's 0 K lattice. The transport is semiclassical, and the scattering isn't calculated: all states are assumed to have equal times. The mean is a third of the Hall tensor's trace, and is negative for electrons. Our Hall coefficients missed their lab check, which was fixed beforehand for equal paths. In 15 nonmagnetic compounds at room temperature, two of them silicides and none an aluminide, the main method's differed from the measured ones by a median 59%, with one sign wrong, and 5 of 14 elements' signs were wrong too. For equal times the compounds' differed by 57%, with no sign wrong. With the phonons' own scattering they differed by 39%, with no sign wrong, in the 14 that gave a value. Most of the measurements are of films or were read off figures, and three doubtful ones were left out. Other studies of three of our worst misses, which we looked for only afterwards, differ from those used by up to tenfold and lie nearer to ours, so these figures may overstate our errors up to twofold."], "members": [{"member": "CaRh2Si2 (I4/mmm)", "note": "In HSE06 the program warned of a possible lower state, with a gap or unpaired spins, though true metals can get that warning too. None was searched for. The mean Hall coefficient's sign depends on the scattering: r²SCAN's for equal paths is the opposite of that for equal times, and so may be wrong. In r²SCAN its bands' parts of the mean Hall coefficient for equal paths nearly cancel, so unequal scattering could change even its sign.", "r²SCAN": 2.22, "PBEsol": 2.06, "LAK": 2.25, "HSE06": 1.95, "r²SCAN with spin–orbit coupling": 2.22}, {"member": "CaRh2P2 (I4/mmm)", "note": "In HSE06 the program warned of a possible lower state, with a gap or unpaired spins, though true metals can get that warning too. None was searched for. In r²SCAN its bands' parts of the mean Hall coefficient for equal paths nearly cancel, so unequal scattering could change even its sign. In r²SCAN its ρλ differs 2.2-fold between directions, so a polycrystal's Hall coefficient can lie far from this mean. In PBEsol and HSE06 the Hall tensor's terms change sharply with energy, which our row of energies may not resolve, so at 295 K it may be 10% off or more.", "r²SCAN": 1.26, "PBEsol": 1.82, "LAK": 1.3, "HSE06": -2.08, "r²SCAN with spin–orbit coupling": -0.431}, {"member": "CaRh2Ge2 (I4/mmm)", "note": "In HSE06 the program warned of a possible lower state, with a gap or unpaired spins, though true metals can get that warning too. None was searched for. The mean Hall coefficient's sign depends on the scattering: r²SCAN's for equal paths is the opposite of that for equal times, and so may be wrong. In r²SCAN its bands' parts of the mean Hall coefficient for equal paths nearly cancel, so unequal scattering could change even its sign.", "r²SCAN": 2.5, "PBEsol": 2.33, "LAK": 2.54, "HSE06": 2.22, "r²SCAN with spin–orbit coupling": 2.51}], "agreement": {"margin": 0.05, "all methods": {"on_each_member's_sign": {"agree": 2, "disagree": 1}, "on_each_pair's_order": {"agree": 3, "disagree": 0}}, "PBEsol against r²SCAN": {"on_each_member's_sign": {"agree": 3, "disagree": 0}, "on_each_pair's_order": {"agree": 3, "disagree": 0}, "mean_difference": 0.0767, "mean_absolute_difference_as_percent_of_the_mean_size": 14.9, "mean_absolute_difference_in_changes_between_members_as_percent_of_their_mean_size": 58.9}, "LAK against r²SCAN": {"on_each_member's_sign": {"agree": 3, "disagree": 0}, "on_each_pair's_order": {"agree": 3, "disagree": 0}, "mean_difference": 0.0367, "mean_absolute_difference_as_percent_of_the_mean_size": 1.8, "mean_absolute_difference_in_changes_between_members_as_percent_of_their_mean_size": 0.8}, "HSE06 against r²SCAN": {"on_each_member's_sign": {"agree": 2, "disagree": 1}, "on_each_pair's_order": {"agree": 3, "disagree": 0}, "mean_difference": -1.3, "mean_absolute_difference_as_percent_of_the_mean_size": 65.1, "mean_absolute_difference_in_changes_between_members_as_percent_of_their_mean_size": 247.6}, "r²SCAN with spin–orbit coupling against r²SCAN": {"on_each_member's_sign": {"agree": 2, "disagree": 1}, "on_each_pair's_order": {"agree": 3, "disagree": 0}, "mean_difference": -0.56, "mean_absolute_difference_as_percent_of_the_mean_size": 28.4, "mean_absolute_difference_in_changes_between_members_as_percent_of_their_mean_size": 137.2}}}, {"quantity": "the transverse magnetoresistance at 295 K, in 10 T and for a path of 10 nm, in %", "methods_and_checks": ["Plane-wave PAW DFT, on perfect crystals at zero pressure, some of which may really be disordered, or stable only at another pressure or temperature. The main method is r²SCAN. Every method takes the main one's 0 K lattice. The transport is semiclassical, and the scattering isn't calculated: all states are assumed to have equal paths. It's a mean over three axes at right angles, and has no lab check."], "members": [{"member": "CaRh2Si2 (I4/mmm)", "note": "In HSE06 the program warned of a possible lower state, with a gap or unpaired spins, though true metals can get that warning too. None was searched for.", "r²SCAN": 0.57, "PBEsol": 0.68, "LAK": 0.44, "HSE06": 0.39, "r²SCAN with spin–orbit coupling": 0.55}, {"member": "CaRh2P2 (I4/mmm)", "note": "In HSE06 the program warned of a possible lower state, with a gap or unpaired spins, though true metals can get that warning too. None was searched for.", "r²SCAN": 1.9, "PBEsol": 1.9, "LAK": 1.8, "HSE06": 1.6, "r²SCAN with spin–orbit coupling": 1.5}, {"member": "CaRh2Ge2 (I4/mmm)", "note": "In HSE06 the program warned of a possible lower state, with a gap or unpaired spins, though true metals can get that warning too. None was searched for.", "r²SCAN": 0.5, "PBEsol": 0.63, "LAK": 0.41, "HSE06": 0.35, "r²SCAN with spin–orbit coupling": 0.49}], "agreement": {"margin": 0.01, "all methods": {"on_each_member's_sign": {"agree": 3, "disagree": 0}, "on_each_pair's_order": {"agree": 3, "disagree": 0}}, "PBEsol against r²SCAN": {"on_each_member's_sign": {"agree": 3, "disagree": 0}, "on_each_pair's_order": {"agree": 3, "disagree": 0}, "mean_difference": 0.08, "mean_absolute_difference_as_percent_of_the_mean_size": 8.1, "mean_absolute_difference_in_changes_between_members_as_percent_of_their_mean_size": 9.3}, "LAK against r²SCAN": {"on_each_member's_sign": {"agree": 3, "disagree": 0}, "on_each_pair's_order": {"agree": 3, "disagree": 0}, "mean_difference": -0.107, "mean_absolute_difference_as_percent_of_the_mean_size": 10.8, "mean_absolute_difference_in_changes_between_members_as_percent_of_their_mean_size": 2.9}, "HSE06 against r²SCAN": {"on_each_member's_sign": {"agree": 3, "disagree": 0}, "on_each_pair's_order": {"agree": 3, "disagree": 0}, "mean_difference": -0.21, "mean_absolute_difference_as_percent_of_the_mean_size": 21.2, "mean_absolute_difference_in_changes_between_members_as_percent_of_their_mean_size": 10.7}, "r²SCAN with spin–orbit coupling against r²SCAN": {"on_each_member's_sign": {"agree": 3, "disagree": 0}, "on_each_pair's_order": {"agree": 3, "disagree": 0}, "mean_difference": -0.143, "mean_absolute_difference_as_percent_of_the_mean_size": 14.5, "mean_absolute_difference_in_changes_between_members_as_percent_of_their_mean_size": 27.9}}}]}